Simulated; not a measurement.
{"formula": "Ag3RuO3F3", "space_group": "R3", "property": "magnetic ground state among collinear orders", "method": {"name": "r²SCAN", "program": "dft", "known_error": "On oxides and halides that come out as metals without a U in our tests, it told rightly whether a magnet has a net moment or is an antiferromagnet in 25 of 44, and gave moments to 32 of 38 that have no magnetic order. Its competing phases and elements may have used one too. Put on one zero, their energies agreed within 0.13 meV per atom in nine of ten, but about one magnetic run in fifty ended in another state."}, "notes": ["The moments are spins alone, and a site's is that within a sphere whose radius is about 0.4 of its atom's shortest bond. That holds only a third to three quarters of a 4d or 5d ion's spin.", "The polarisation is averaged over about 0.1 eV.", "Without a U, r²SCAN can turn an insulating oxide or halide with moments into a metal.", "r²SCAN can give a metal moments that are too large, or that the real one lacks, and can choose the wrong order."], "caution": "Some of these results are doubtful; see the notes after them.", "structure": {"cell": {"a": 5.857, "c": 13.473}, "sites": [["Ag", "3a", 0, 0, 0], ["Ag", "3a", 0, 0, 0.2274], ["Ag", "3a", 0, 0, 0.5001], ["Ru", "3a", 0, 0, 0.7648], ["O", "9b", 0.0203, 0.2797, 0.8286], ["F", "9b", 0.086, 0.7075, 0.3338]], "relaxed_in": "r²SCAN", "starting_structure": "a calculated one from the Open Quantum Materials Database"}, "values": {"magnetic_order": "ferromagnetic", "kind_of_order_is_decided_in_this_method": true, "net_moment_μB_per_formula_unit": 2.0, "magnetisation_T": 0.17, "site_moments_μB": {"Ru": 0.96, "O": 0.15}, "spin_polarisation_at_fermi_level_percent": 100, "whole_band_gap_of_the_insulating_spin_eV": 1.2, "list_of_orders": [{"order": "parallel spins", "energy_meV_per_magnetic_atom": 0}, {"order": "spins opposed in half of the Ru–Ru pairs at 5.62 Å", "energy_meV_per_magnetic_atom": 6.9}, {"order": "spins opposed in all of the Ru–Ru pairs at 5.62 Å", "energy_meV_per_magnetic_atom": 16.4}, {"order": "spins opposed in 2/3 of the Ru–Ru pairs at 5.62 Å", "energy_meV_per_magnetic_atom": 34}]}, "ground_state": {"method": "r²SCAN", "program": "dft", "energy_above_hull_meV_per_atom": 17}, "notes_on_the_results": {"notes": ["By their coarse meshes of k-points, the list's energies can be several meV off.", "This is the lowest state found from 17 collinear starts. The list's distances and energies, per Ru, are from rougher runs with fewer k-points, on the structure relaxed from parallel spins. With the full k-points, and relaxed only where that promised a gain, the best other state of short period lies 16.7 meV per Ru higher. An order that turns over less often, as with two layers up and two down, lies closer to parallel spins, at +6.9 meV per Ru with the full k-points, but isn't counted as the best other state. The list leaves out further states, from +34 up.", "The Ru ions lie on a symmetry axis and, by a rough count from the net moment, may have their d level partly filled. Uniform strains that split it led to no clearly lower state, but no run started from a Jahn–Teller distortion that alternates from ion to ion. So r²SCAN could have missed a gap that needs such a distortion, or an order of the orbitals or charges.", "It is a half-metal, with its gap in the minority spin.", "The ground state leaves out spin–orbit coupling, which is strong on Ru, and can change or remove the moments, and with them the order and any gap."]}}